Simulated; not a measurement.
{"material": "amorphous SiO₂/largely crystalline HfO₂ with an oxide layer of 75% Dy and 25% Cs", "family": "dipole layers between amorphous silica and largely crystalline hafnia", "design": {"dopant": "Dy", "codopant": "Cs", "share": 25}, "added_cations_1e14_per_cm2": {"Cs": 1.81, "Dy": 5.44}, "method": "Learned potentials made this structure. NEP89 quenched the two films, and PET-MAD relaxed them, and then, with every mass set to 25 u, melted the middle of the stack at 5000 K, held it at 3200 K for 4.5 ps, cooled it to 1400 K in 9 ps and then to 100 K, and relaxed it. r²SCAN in our DFT code at 500 eV (PAW, Γ point, dipole correction) then relaxed it for up to 12 steps, towards 0.12 eV/Å. Atoms tagged 0 stayed where the potentials put them, and those tagged 2 moved as one body. The undoped stacks' and crystalline oxides' values were calculated beforehand in our DFT code, with the same PAW files. A threshold shift is the vacuum step of a blank, which is the same stack with a layer of HfO₂, less this stack's. The learned potential is poor for open 4f shells, so it melted Y in place of Dy, and only the DFT relaxation tells the two apart. There Dy is trivalent, with its 4f electrons held in the core, so their levels are left out of the gap.", "check_against_measurements": "This method missed its check: for six elements, differences between mean shifts were 0.32 V off, where 0.25 was allowed and predicting no change gives 0.44. That supports a large change's direction, and not its size. The other quantities are unchecked. No measured shift was compared for Cs. Measured with Dy alone, in other stacks: about −0.25 V from a 1 nm cap, of which an unknown share reached the interface (Van Elshocht et al., Journal of Vacuum Science and Technology B 27, 209, 2009).", "limits": "There is no silicon channel, gate metal or fixed charge, and the layer was put at the interface by hand. The potentials have no explicit long-range electrostatics. PET-MAD's energies favour large dipoles more than r²SCAN's do, so it probably exaggerates differences between layers. The slab's free faces can set its gap. The melt's height is fixed by an assumed volume for each oxide, which the added thickness mostly repeats.", "note": "This is one small glass. Its step scatters from glass to glass by 0.6 to 1.2 V, depending on the layer, so only the mean of many is a prediction. A state's shares are as our DFT code divides it among the atoms, and another division would give other shares.", "caution": "Some of these results are doubtful; see the notes after them.", "zero_of_the_shifts": "The blank only adds HfO₂ to HfO₂, which should shift nothing, yet its vacuum step lies 0.26 ± 0.05 V from that of the stack with no layer, for an unknown cause. So the zero of these shifts is unsure by about that much, and those from the blank were mostly more negative than the measured ones.", "threshold_shift_of_all_cells_V": {"mean": -0.76, "standard_error": 0.079, "cells": 125, "mean_from_the_stack_with_no_layer": -0.489}, "r2SCAN": {"vacuum_step_hafnia_less_silica_eV": -1.952, "slab_gap_eV": 3.374, "highest_filled_state_shares": {"Si": 0.05, "O": 0.92, "Hf": 0.0, "Dy": 0.0, "Cs": 0.02}, "lowest_empty_state_shares": {"Si": 0.0, "O": 0.4, "Hf": 0.6, "Dy": 0.0, "Cs": 0.0}, "threshold_shift_V": 0.02, "largest_force_left_eV_per_angstrom": 0.095, "dopants": {"Cs": {"effective_coordination_number": 4.62, "oxygen_bond_angstrom": 3.093, "share_of_its_oxygens_on_Si": 0.9, "share_of_its_oxygens_on_Hf": 0.0}, "Dy": {"effective_coordination_number": 4.9, "oxygen_bond_angstrom": 2.247, "share_of_its_oxygens_on_Si": 0.5, "share_of_its_oxygens_on_Hf": 0.58}}, "Si_O_Si_bridges": 41, "oxygens_on_one_Si": 14, "O_O_bonds": 0}, "structure_from_the_learned_potentials": {"cell_angstrom": [10.5, 10.5, 30.0], "elements": "Si O O O O Si Si O O O Si O Si O O Si Si O Si Si O O O O O O O Si O O Si O O O O O O O Si O Si Si O O Si O Si O O O O Si O O O O Si O O O Si O O Si O O Si O O Si Si Si O Hf Hf O O O O O O O O Hf O Hf O O O O O Hf O Hf O Hf O O O O O Hf Hf O O Hf Hf O O O O O Hf Hf O O O O Hf Hf O O O O Hf Hf O O O O Hf Hf O O Hf Hf O Hf Hf O O O Hf O Dy Dy O O O O Dy Dy O O Cs O Dy O Cs O Dy O", "tags": "000001011011011100101010101100101100001101100101011011011110000110100100221222121111112221212121122121112212111222111122122112111222222112212211111111111111111111", "positions_angstrom": [[2.89, 8.423, 6.036], [7.888, 6.806, 6.384], [8.286, 2.009, 7.362], [9.665, 8.575, 5.888], [4.387, 8.602, 5.46], [10.249, 2.64, 16.244], [6.776, 9.222, 8.917], [1.268, 2.499, 10.885], [7.114, 5.332, 14.6], [8.072, 8.752, 8.053], [3.894, 9.219, 17.083], [10.066, 6.645, 10.747], [1.938, 3.24, 7.103], [6.966, 0.332, 9.402], [3.295, 5.159, 12.944], [8.896, 5.652, 10.176], [1.843, 8.073, 8.577], [3.144, 2.26, 6.623], [4.428, 4.742, 11.871], [1.388, 6.0, 6.578], [6.783, 2.384, 10.82], [4.971, 0.527, 5.871], [3.741, 9.084, 18.799], [1.742, 9.541, 5.678], [5.591, 4.077, 12.775], [8.966, 5.626, 8.572], [7.562, 6.232, 10.837], [6.853, 3.923, 13.808], [0.643, 9.047, 8.036], [0.4, 2.81, 6.799], [0.199, 1.272, 10.49], [2.182, 4.626, 6.34], [3.624, 7.543, 14.027], [10.399, 1.208, 15.489], [7.006, 9.18, 5.626], [5.868, 2.868, 6.315], [1.496, 6.551, 8.109], [10.315, 5.756, 6.28], [2.553, 6.404, 13.684], [6.277, 8.329, 10.159], [8.16, 8.385, 6.459], [8.264, 2.888, 11.372], [10.497, 0.81, 18.663], [10.125, 0.452, 6.408], [8.85, 5.644, 6.949], [9.004, 4.092, 10.57], [0.329, 9.528, 6.498], [1.936, 7.853, 10.181], [4.987, 1.571, 8.374], [9.273, 1.641, 11.261], [1.426, 6.982, 12.603], [9.874, 1.693, 7.38], [0.741, 10.413, 11.023], [6.316, 7.662, 12.779], [2.157, 7.042, 5.6], [4.989, 6.072, 11.092], [6.272, 7.096, 11.292], [1.656, 5.176, 10.663], [2.274, 8.902, 16.927], [5.635, 9.435, 7.79], [4.702, 1.822, 6.782], [6.578, 3.609, 8.676], [3.113, 8.473, 7.653], [1.161, 6.652, 11.03], [4.948, 7.978, 16.916], [1.97, 3.516, 8.688], [2.157, 3.693, 10.276], [10.328, 1.296, 8.865], [8.047, 4.34, 6.485], [6.331, 1.903, 9.325], [7.188, 3.207, 7.207], [5.518, 9.542, 6.177], [3.424, 2.124, 22.712], [10.423, 0.653, 24.105], [1.782, 7.582, 18.794], [6.919, 2.123, 22.716], [5.168, 4.611, 24.482], [5.174, 7.052, 24.533], [5.228, 8.736, 20.849], [5.175, 9.86, 24.478], [8.076, 3.397, 12.882], [10.329, 3.472, 19.091], [6.661, 6.167, 18.756], [3.387, 10.301, 20.448], [5.328, 2.765, 17.258], [10.413, 4.82, 20.505], [10.42, 4.651, 22.525], [10.418, 7.375, 22.72], [10.428, 9.902, 22.521], [8.682, 8.747, 20.822], [1.676, 9.858, 24.476], [5.214, 7.512, 19.162], [3.421, 4.652, 22.526], [3.343, 5.021, 20.414], [10.421, 2.126, 22.719], [6.887, 4.932, 20.435], [1.728, 8.766, 20.65], [3.421, 7.372, 22.722], [8.669, 4.611, 24.48], [8.791, 6.024, 20.209], [6.926, 7.371, 22.713], [1.592, 2.277, 19.094], [8.494, 7.416, 18.78], [1.072, 6.208, 17.574], [1.675, 1.799, 24.528], [3.424, 0.653, 24.103], [5.095, 2.309, 19.19], [8.667, 7.055, 24.54], [6.838, 1.022, 18.711], [5.202, 0.779, 20.642], [8.612, 3.544, 20.933], [3.427, 9.897, 22.521], [6.922, 5.905, 24.109], [8.67, 3.241, 23.007], [5.138, 3.57, 20.818], [10.337, 8.557, 18.688], [1.86, 5.81, 15.01], [1.697, 3.548, 20.874], [6.92, 0.655, 24.107], [8.671, 8.491, 23.004], [7.027, 3.589, 18.968], [1.669, 4.607, 24.481], [8.675, 9.864, 24.472], [5.107, 6.075, 20.69], [8.652, 2.249, 19.151], [1.671, 8.488, 23.004], [6.954, 8.754, 18.816], [3.369, 1.215, 18.919], [4.571, 10.492, 16.397], [5.169, 1.804, 24.535], [5.17, 3.243, 23.007], [5.174, 8.489, 23.006], [1.665, 7.05, 24.534], [6.922, 9.901, 22.524], [10.417, 5.903, 24.11], [6.942, 10.117, 20.376], [3.277, 3.751, 18.85], [1.672, 3.241, 23.005], [3.418, 5.903, 24.112], [1.502, 6.094, 20.308], [8.669, 1.804, 24.534], [6.922, 4.649, 22.525], [10.405, 10.025, 20.329], [8.69, 0.752, 20.536], [6.403, 1.223, 16.429], [5.512, 7.007, 14.839], [9.973, 4.046, 15.534], [3.713, 3.675, 10.837], [1.254, 2.81, 17.078], [1.58, 0.802, 20.641], [6.79, 4.554, 16.783], [0.287, 9.912, 16.599], [6.651, 2.836, 14.993], [9.963, 8.386, 15.508], [9.141, 9.391, 12.758], [8.542, 6.354, 17.15], [10.238, 6.226, 15.765], [8.76, 2.38, 17.112], [3.245, 10.005, 12.167], [3.493, 6.408, 18.734], [2.837, 4.878, 16.857], [4.848, 5.355, 16.162]]}, "structure_after_r2SCAN": {"cell_angstrom": [10.5, 10.5, 30.0], "elements": "Si O O O O Si Si O O O Si O Si O O Si Si O Si Si O O O O O O O Si O O Si O O O O O O O Si O Si Si O O Si O Si O O O O Si O O O O Si O O O Si O O Si O O Si O O Si Si Si O Hf Hf O O O O O O O O Hf O Hf O O O O O Hf O Hf O Hf O O O O O Hf Hf O O Hf Hf O O O O O Hf Hf O O O O Hf Hf O O O O Hf Hf O O O O Hf Hf O O Hf Hf O Hf Hf O O O Hf O Dy Dy O O O O Dy Dy O O Cs O Dy O Cs O Dy O", "tags": "000001011011011100101010101100101100001101100101011011011110000110100100221222121111112221212121122121112212111222111122122112111222222112212211111111111111111111", "positions_angstrom": [[2.89, 8.423, 6.036], [7.888, 6.806, 6.384], [8.286, 2.009, 7.362], [9.665, 8.575, 5.888], [4.387, 8.602, 5.46], [9.882, 2.572, 16.024], [6.776, 9.222, 8.917], [1.21, 2.501, 10.888], [6.962, 5.315, 14.516], [8.072, 8.752, 8.053], [3.544, 9.152, 16.843], [9.979, 6.68, 10.712], [1.938, 3.24, 7.103], [6.96, 0.326, 9.407], [3.323, 5.332, 12.915], [8.838, 5.643, 10.165], [1.843, 8.073, 8.577], [3.144, 2.26, 6.623], [4.354, 4.807, 11.783], [1.388, 6.0, 6.578], [6.765, 2.369, 10.808], [4.971, 0.527, 5.871], [3.4, 9.043, 18.556], [1.742, 9.541, 5.678], [5.539, 4.115, 12.615], [8.966, 5.626, 8.572], [7.49, 6.192, 10.83], [6.74, 3.92, 13.699], [0.643, 9.047, 8.036], [0.4, 2.81, 6.799], [0.169, 1.262, 10.485], [2.182, 4.626, 6.34], [3.368, 7.648, 14.08], [9.977, 1.121, 15.3], [7.006, 9.18, 5.626], [5.868, 2.868, 6.315], [1.496, 6.551, 8.109], [10.315, 5.756, 6.28], [2.388, 6.464, 13.639], [6.265, 8.324, 10.141], [8.16, 8.385, 6.459], [8.243, 2.875, 11.358], [10.092, 0.744, 18.439], [10.125, 0.452, 6.408], [8.85, 5.644, 6.949], [8.979, 4.087, 10.566], [0.329, 9.528, 6.498], [1.909, 7.848, 10.178], [4.987, 1.571, 8.374], [9.246, 1.627, 11.257], [1.283, 7.016, 12.553], [9.874, 1.693, 7.38], [0.716, 10.396, 10.996], [6.126, 7.595, 12.716], [2.157, 7.042, 5.6], [4.9, 6.079, 10.914], [6.182, 7.066, 11.216], [1.553, 5.177, 10.665], [1.929, 8.835, 16.687], [5.635, 9.435, 7.79], [4.702, 1.822, 6.782], [6.578, 3.609, 8.676], [3.113, 8.473, 7.653], [1.072, 6.668, 10.985], [4.628, 7.929, 16.733], [1.97, 3.516, 8.688], [2.076, 3.702, 10.272], [10.328, 1.296, 8.865], [8.047, 4.34, 6.485], [6.335, 1.898, 9.308], [7.188, 3.207, 7.207], [5.518, 9.542, 6.177], [3.047, 2.084, 22.472], [10.046, 0.614, 23.866], [1.413, 7.503, 18.562], [6.542, 2.083, 22.477], [4.791, 4.571, 24.242], [4.797, 7.012, 24.293], [4.854, 8.689, 20.613], [4.798, 9.82, 24.239], [8.011, 3.391, 12.857], [9.96, 3.416, 18.87], [6.319, 6.12, 18.536], [3.011, 10.244, 20.207], [4.947, 2.713, 17.031], [10.051, 4.769, 20.271], [10.043, 4.612, 22.285], [10.041, 7.335, 22.48], [10.051, 9.863, 22.281], [8.31, 8.692, 20.589], [1.299, 9.818, 24.236], [4.862, 7.464, 18.928], [3.044, 4.612, 22.287], [2.982, 4.97, 20.186], [10.044, 2.086, 22.479], [6.523, 4.887, 20.208], [1.37, 8.715, 20.417], [3.044, 7.333, 22.483], [8.292, 4.571, 24.241], [8.43, 5.972, 20.005], [6.549, 7.331, 22.474], [1.216, 2.215, 18.86], [8.146, 7.352, 18.565], [0.743, 6.124, 17.354], [1.298, 1.759, 24.289], [3.047, 0.613, 23.864], [4.714, 2.253, 18.96], [8.29, 7.016, 24.3], [6.475, 0.963, 18.466], [4.832, 0.73, 20.402], [8.247, 3.492, 20.699], [3.05, 9.858, 22.282], [6.545, 5.865, 23.869], [8.293, 3.201, 22.768], [4.757, 3.524, 20.587], [9.986, 8.494, 18.47], [1.618, 5.744, 14.854], [1.324, 3.501, 20.642], [6.543, 0.616, 23.868], [8.294, 8.451, 22.765], [6.648, 3.523, 18.765], [1.292, 4.568, 24.241], [8.298, 9.824, 24.233], [4.742, 6.027, 20.458], [8.284, 2.193, 18.936], [1.294, 8.449, 22.765], [6.607, 8.698, 18.589], [2.992, 1.154, 18.689], [4.234, 10.426, 16.168], [4.792, 1.764, 24.295], [4.793, 3.203, 22.767], [4.797, 8.449, 22.766], [1.288, 7.01, 24.295], [6.545, 9.861, 22.284], [10.04, 5.864, 23.871], [6.567, 10.065, 20.132], [2.912, 3.683, 18.636], [1.295, 3.201, 22.765], [3.041, 5.863, 23.872], [1.138, 6.039, 20.072], [8.292, 1.764, 24.294], [6.546, 4.609, 22.286], [10.028, 9.966, 20.095], [8.309, 0.698, 20.318], [6.044, 1.184, 16.214], [5.283, 6.959, 14.735], [9.666, 3.972, 15.294], [3.617, 3.698, 10.838], [0.87, 2.699, 16.87], [1.195, 0.747, 20.403], [6.542, 4.476, 16.622], [-0.064, 9.839, 16.394], [6.397, 2.819, 14.829], [9.561, 8.306, 15.359], [9.028, 9.318, 12.548], [8.28, 6.196, 17.01], [9.92, 6.131, 15.553], [8.389, 2.388, 16.906], [3.221, 10.055, 12.117], [3.142, 6.344, 18.496], [2.593, 4.825, 16.662], [4.602, 5.3, 15.993]]}, "notes_on_the_results": {"known_limit": "Where our DFT code holds a lanthanide's 4f shell in the core, it uses pslibrary's PAW files with an added f projector. That projector was set by agreement with VASP, so a repeat in VASP isn't wholly independent. "}, "run_times": ["melt and quench of 2 cells with the learned potential PET-MAD, 64 runs (162 atoms): 1,912 to 5,877 s each on 4 vCPUs (AMD EPYC, Intel Xeon).", "r²SCAN relaxation in our DFT code, 126 runs (162 atoms): 134 to 1,678 s each on 16 vCPUs (AMD EPYC, Intel Xeon).", "HSE06 single point in our DFT code, 4 runs (162 atoms): 499 to 772 s each on 16 vCPUs (AMD EPYC)."]}